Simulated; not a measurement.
{"formula": "NH4HCO2", "space_group": "Pc", "property": "Bader charges", "method": {"name": "r²SCAN+rVV10, with Bader's analysis of the density", "program": "our DFT code", "known_error": "In our tests on over 100 crystals, our DFT code's and VASP's mean charges of an element differed by 0.01 e in the median, and by about 0.3 e at most, in perchlorates, where our DFT code's match a calculation with all the electrons."}, "notes": ["Sites are numbered by element in the order of the structure's list, and are given only where an element's atoms differ by 0.05 e or more.", "A Bader charge is not an oxidation state: in a salt it's usually smaller, and in an alloy it also counts how the atoms share the space.", "Our own script averages the atoms' charges, and gives any maximum of the density on a bond between two like atoms of a non-metal or metalloid to those atoms.", "The remaining notes are on the crystal's structure and ground state.", "In a crystal of molecules, the gap in r²SCAN+rVV10 was typically 35 to 45% narrower than by G₀W₀ in our tests."], "structure": {"cell": {"a": 3.577, "b": 4.654, "c": 9.025, "beta": 89.22}, "sites": [["C", "2a", 0, 0.1224, 0], ["H", "2a", 0.0095, 0.06, 0.4209], ["H", "2a", 0.3196, 0.4042, 0.2006], ["H", "2a", 0.334, 0.237, 0.6708], ["H", "2a", 0.6471, 0.3917, 0.7875], ["H", "2a", 0.6713, 0.4607, 0.603], ["O", "2a", 0.0797, 0.0719, 0.1328], ["O", "2a", 0.9093, 0.3646, 0.9499], ["N", "2a", 0.493, 0.4194, 0.6919]], "relaxed_in": "r²SCAN+rVV10", "starting_structure": "a calculated one from the Materials Project"}, "values": {"mean_charges_e": {"C": 1.7, "H": 0.42, "O": -1.28, "N": -1.23}, "charges_of_unlike_sites_e": {"H1": 0.06, "H2": 0.49, "H3": 0.52, "H4": 0.52, "H5": 0.5}, "mean_basin_volumes_Å3": {"C": 6.5, "H": 3.4, "O": 17.0, "N": 15.6}}, "ground_state": {"method": "r²SCAN+rVV10", "program": "our DFT code", "energy_above_hull_meV_per_atom": 56, "magnetic_order": "none"}, "notes_on_the_results": {"notes": ["The basins leave out 3% of the cell, where the density is under 0.001 electrons per bohr³."]}, "run_times": {"this_property": ["Our DFT code, r²SCAN+rVV10 single point with Bader charges (18 atoms, 252 k-points): 11 s on 16 vCPUs (AMD EPYC)."]}}